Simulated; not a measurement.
{"formula": "ErIrGe2", "space_group": "Immm", "property": "Mössbauer parameters", "of": {"nucleus": "193Ir"}, "method": {"name": "r²SCAN", "program": "our DFT code", "known_error": "These runs use's own PAW data, which differ from the ground state's."}, "notes": ["Spin–orbit coupling is left out, which can move the gradients at and beside Ir. In our tests it moved some heavy elements' by next to nothing, and Bi's in Bi₂Se₃ by over half.", "The remaining notes are on the crystal's structure and ground state.", "Er is calculated as trivalent, with its 4f electrons held in the core, so their moment and levels are left out. Its PAW file is pslibrary's, regenerated with an added f projector that was set by agreement with VASP.", "The ground state's values with spin–orbit coupling are our DFT code's without it, plus the changes that VASP finds in r²SCAN, since our DFT code can't add it with our PAW files that hold 4f electrons in the core."], "structure": {"cell": {"a": 4.221, "b": 8.801, "c": 16.029}, "sites": [["Er", "4g", 0, 0.2394, 0], ["Er", "4i", 0, 0, 0.2052], ["Ir", "8l", 0, 0.249, 0.3552], ["Ge", "4i", 0, 0, 0.423], ["Ge", "4j", 0.5, 0, 0.0763], ["Ge", "8l", 0, 0.3467, 0.2019]], "relaxed_in": "r²SCAN", "starting_structure": "a measured one from the Crystallography Open Database"}, "values": {"sites": {"Ir": {"isomer_shift_mm_per_s": 0.21, "quadrupole_splitting_mm_per_s": -2.47, "Vzz_1e21_V_per_m2": -14.9, "asymmetry": 0.7, "Vzz_axis": "towards a neighbouring Ge"}}}, "ground_state": {"method": "r²SCAN", "program": "our DFT code", "energy_above_hull_meV_per_atom": 0, "magnetic_order_without_4f_moments": "none"}, "notes_on_the_results": {"notes": ["The parameters are for atoms at rest. Velocities are for the γ ray of 73 keV. The splitting has the sign of eQVzz, for the ground level's tabulated quadrupole moment Q of +751 mb (Stone, IAEA, INDC(NDS)-0833, 2021).", "By Löwdin's projections in our DFT code, Ir's d orbitals hold 8.09 electrons, and dxy + dx²−y² − (dxz + dyz)/2 − dz² is 0.00, with z along the axis of Vzz. These counts move charge from anions to cations, so they compare only between sites with like neighbours, and to about 0.03 electron. A positive imbalance makes Vzz more positive, but uneven p orbitals, which aren't counted, often outweigh it.", "The isomer shift is against Ir metal, from the density at the nucleus by a straight line that is fitted to the measured shifts of 7 sites. So few sites make the known error itself unsure, and five of them are complex ions, which we calculated in salts of our own choice. Any hyperfine field from the 4f moments of Er is left out."]}, "run_times": {"this_property": ["Our DFT code, r²SCAN single point with electric field gradients (16 atoms, 640 k-points): 3.2 min on 4 vCPUs (Intel Xeon).", "Our DFT code, r²SCAN single point with electric field gradients on a coarser k-mesh as a check (16 atoms, 288 k-points): 2.0 min on 4 vCPUs (Intel Xeon).", "Our DFT code, r²SCAN single point (16 atoms, 288 k-points): 24 s on 16 vCPUs (AMD EPYC).", "Together these used 27 vCPU-minutes."]}}